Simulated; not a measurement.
{"formula": "RbFe2F6", "space_group": "Pnma", "property": "electric field gradients and quadrupole couplings", "method": {"name": "r²SCAN+U (U = 2.5 eV on Fe)", "program": "dft", "known_error": "In our tests on 74 crystals, none a known magnet or with a U, 83 quadrupole couplings lay typically 10% from the measured ones, but small ones can be far off, and in four salts with nearly degenerate d orbitals Fe's Mössbauer splittings were mostly 1.6 to 3 times too large."}, "notes": ["The gradients are for atoms at rest. Vzz is the tensor's principal value of largest size. A coupling is the size of eQVzz/h, for the isotope's tabulated quadrupole moment Q (Stone, IAEA, INDC(NDS)-0833, 2021). A site's number counts its element's sites in the structure's order.", "The remaining notes are on the crystal's structure and ground state.", "In our tests on five chlorides and bromides, the gap in r²SCAN with a U was up to 1.5 eV too narrow. We have tested no fluoride, whose gap may be several eV too narrow.", "r²SCAN+U can choose the wrong magnetic order, or give one to a crystal that really has none."], "caution": "The crystal's structure or ground state is in some doubt; see the notes after the results.", "values": {"sites": {"Rb": {"Vzz_1e21_V_per_m2": 2.03, "asymmetry": 0.48, "Vzz_axis": "towards a neighbouring F", "isotope": "87Rb", "quadrupole_coupling_size_MHz": 6.54, "highest_NQR_line_MHz": 3.4}, "Fe1": {"Vzz_1e21_V_per_m2": 3.69, "asymmetry": 0.23}, "Fe2": {"Vzz_1e21_V_per_m2": 14.6, "asymmetry": 0.67}, "F1": {"Vzz_1e21_V_per_m2": 9.41, "asymmetry": 0.26}, "F2": {"Vzz_1e21_V_per_m2": 6.09, "asymmetry": 0.74}, "F3": {"Vzz_1e21_V_per_m2": 6.45, "asymmetry": 0.68}, "F4": {"Vzz_1e21_V_per_m2": 7.08, "asymmetry": 0.5}}}, "structure": {"cell": {"a": 6.973, "b": 7.469, "c": 10.166}, "sites": [["Rb", "4c", 0.0061, 0.25, 0.3786], ["Fe", "4a", 0, 0, 0], ["Fe", "4c", 0.2005, 0.25, 0.7299], ["F", "4c", 0.0682, 0.25, 0.0343], ["F", "4c", 0.4309, 0.25, 0.8404], ["F", "8d", 0.1212, 0.0094, 0.8302], ["F", "8d", 0.2429, 0.5644, 0.0776]], "relaxed_in": "r²SCAN+U (U = 2.5 eV on Fe)", "starting_structure": "a measured one from the Crystallography Open Database"}, "ground_state": {"method": "r²SCAN+U", "program": "dft", "energy_above_hull_meV_per_atom": 0, "magnetic_order": "antiferromagnetic"}, "notes_on_the_results": {"notes": ["The gradients are those of the magnetic state, whose order, uneven filling of the orbitals or slight distortion can give a site a gradient or an asymmetry that the structure's symmetry forbids. Where it makes a site's atoms differ, the largest is given. Vzz runs from +6.18 to +6.45 at F3 and from +6.65 to +7.08 at F4. An NQR line leaves out the hyperfine field of that order, which would split it.", "The remaining notes are on the crystal's structure and ground state.", "The electrons with a U may settle in several states, and this is the lowest that a search found in this cell."]}, "run_times": {"this_property": ["r²SCAN+U single point with electric field gradients (36 atoms, 72 k-points, spin-polarised): 2.7 min on 16 vCPUs (AMD EPYC)."]}}